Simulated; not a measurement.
{"property": "capture of carriers at a defect's level", "host": "rhombohedral LaAlO₃", "formula": "LaAlO3", "space_group": "R-3c", "defect": "Cu on a site of Al", "symbol": "Cu_Al", "level": "(+1/0)", "series": ["Capture at the levels of Cu_Al in rhombohedral LaAlO₃", "Capture at the (+1/0) level of Cu_Al in rhombohedral LaAlO₃, alone and with a neighbouring defect", "Capture at the (+1/0) level of defects on a site of Al in rhombohedral LaAlO₃", "Capture at the (+1/0) level of Cu on a cation's site, in several hosts"], "method": "Every value is calculated by DFT, and not measured, in our plane-wave PAW DFT code. Each is under its method's name: the screened hybrid HSE06; DD-r²SCAN, which is r²SCAN with a share of 1/ε∞ = 0.226 of unscreened exact exchange; the middle-range hybrid HISS; or plain r²SCAN, whose gap is too narrow. The cell has 160 sites, on r²SCAN's lattice, with one mean-value k-point and smooth cutoffs centred on 510 eV (HSE06 and HISS) and 540 eV (DD-r²SCAN and r²SCAN). Each charge's start came from a search of many sites, shapes and spins in r²SCAN and HSE06. HSE06 relaxed those starts. To find two states that a downhill path joins, one charge's structure is then given the other charge and relaxed. Each method relaxed both states at those spins, and followed each along the line through the minima, with closed shells kept unpolarised. Lower electronic states were searched for at both minima's structures, and not at the other points. The points take a looser SCF tolerance than the default, which moved a test's energy by under 0.2 meV. Where the carrier leaves its orbital on the defect, the difference of the two curves is extended as a straight line. Levels have Kumagai and Oba's correction (Phys. Rev. B 89, 195205), and count from that method's own band edges. The ions beyond the cell are added, as a second vibration that a point charge displaces, to the relaxation energies, Huang–Rhys factors, light, barriers and cross-sections. Cross-sections follow Alkauskas, Yan and Van de Walle (Phys. Rev. B 90, 075202), on each method's anharmonic curves. All take HSE06's electron–phonon coupling with the bands within 26 meV of the edge, uncorrected for the cell's charge, and a point charge's Sommerfeld factor at HSE06's harmonic mean mass. That analysis is by our own code. There is no spin–orbit coupling, dispersion term, vibrational entropy or narrowing of the gap by vibrations.", "lab_check": {"result": "This kind missed most of the marks that were set before it was compared with measurements. Only its levels passed. The figures are HSE06's, mostly for Si, Ge and GaN, and no gate oxide or silicon nitride was checked.", "levels": "Passed in HSE06 and DD-r²SCAN, and missed in the other two. 55 of 57 were found, and missed by 0.13 eV on average (10% of the gap), and by up to 0.67. DD-r²SCAN's missed by 0.13, HISS's by 0.18 and r²SCAN's by 0.28. Differences within a host missed by 0.14 eV, which is 90% of their mean size, though those over 0.2 eV had the right sign in 93% of pairs. The only three in oxides (Ga₂O₃ and ZnO) were all about 0.4 eV too shallow (34 to 71% of their depth). HSE06's gaps of GaN and AlN are 8% too narrow, and the other hybrids' 5 to 16% too wide. Oxides' gaps may be further off.", "relaxation_energies": "Missed. 20 were too large by 0.17 eV on average (53% of the measured mean), as an offset and not a factor, and the other hybrids' were larger still. In GaN about 0.07 eV of that comes from how the measured ones are defined. Changes within a host were good to 28%, and those over 0.1 eV had the right sign in 96% of pairs. Ten phonon energies were 37% too low, largely as they leave out the ions beyond the cell.", "light": "Missed. All 16 energies were too low, by 0.45 eV on average (17%; DD-r²SCAN's missed by 12% and HISS's by 11%) and by up to 1.3 in ZnO, though changes over 0.2 eV within a host all had the right sign. Ten widths in GaN were within 11% on average, but their order was unreliable.", "cross_sections": "Missed badly. 30 of 44 got a value. The 16 that release under three times their relaxation energy were off by a median factor of 10, and by up to 10⁵. The other 14 were off by a median factor of about 6,000, and by up to 10¹⁰ or more, nearly all too low, as were all 7 at attractive centres.", "barriers": "Missed. The cross-sections' own had a value for only 11, which missed by 0.02 eV on average, or as much as their size. Of the 16 classical barriers on the curves, 8 were under 0.1 eV, and the rest were 0.12 to 2.3 eV. So a high barrier or a small cross-section here doesn't show that the real capture is slow."}, "known_error": "A random sample, of 69 levels of 25 defects, was repeated in HSE06 in a cell about twice as large, at one k-point. In gaps over 2 eV the levels moved by 0.3% of the gap on average, the relaxation energies by 1.5% of their mean and the barriers by 5% of theirs. In narrower gaps those were 1.3%, 7% and 27%, the last mostly in a few cases. Cross-sections typically moved under twofold, but at worst by over 10⁵ (in Ge). By the later, fuller set of those repeats, about one in nine distances between the minima, and one in seven Huang–Rhys factors, moved by 10% or more. Searching 26 crossings in all coordinates changed their barriers by about 20% of their mean, and lowered 5 by over 0.1 eV. In a small cell, VASP's HSE06 repeated 172 sums of the two relaxation energies to 0.3% of their mean in the wider gaps, and to 0.5% in the narrower. In one more it ended in another electronic state, and was 55% higher. A barrier that rests on an extended curve is rough. Searching 47 defects again, with three times the random moves, found a state that was over 0.1 eV lower at 5 of their 154 stable charges (3%), all in oxides.", "definitions": "Q is the mass-weighted distance along the straight line from the higher charge's minimum (x = 0) to the lower's (x = 1). A charge's relaxation energy is its energy at the other's structure above its own minimum. Its phonon energy is from the cell's curvature along Q about that minimum, and its Huang–Rhys factor counts the phonons in its relaxation. A barrier on the curves is the least classical energy at which the two states meet, with the carrier at its band's edge. Tunnelling or a crossing off the line can make a real activation energy far lower, and a repulsive centre's field adds to it. Marcus's is (released − λ)²/4λ, for the mean relaxation energy λ, where the two are within twofold. A capture is inverted if it releases more than the final charge's relaxation energy. Light's energies are vertical ones, between the level and that band's edge. They're given where they lie in the gap and both charges keep the carrier on the defect, and don't show that it glows. A width is at half height, for a Gaussian. It takes one vibration along the line for all those in the cell, and so is narrower than they would give wherever soft and stiff ones both take part. A cross-section is for direct capture by many phonons alone, into one final structure, and is the coefficient over √(3kT/m), with the density-of-states mass. It leaves out capture through excited or hydrogen-like states, other vibrations, Auger capture and light, so a real one can be far larger. The carrier is taken to be in its band, though many oxides trap holes by themselves. A host's atom between the sites, with an empty site beside it, has sometimes just swung aside by about 1 Å, with its bonds whole. A small v is a vacancy.", "notes_with_values_in_HSE06_unless_they_name_another_method": ["Some of these results are doubtful; see the notes after them."], "band_gap_eV": {"HSE06": 5.47, "DD-r²SCAN": 6.24, "HISS": 6.16, "r²SCAN": 4.39}, "level_above_valence_band_eV": {"HSE06": 0.18, "DD-r²SCAN": 0.36, "HISS": 0.34, "r²SCAN": 0.08}, "distance_between_the_minima_u½Å": {"HSE06": 1.84, "DD-r²SCAN": 1.53, "HISS": 1.72, "r²SCAN": 1.34}, "longest_move_of_an_atom_Å": {"HSE06": 0.1, "DD-r²SCAN": 0.08, "HISS": 0.1, "r²SCAN": 0.07}, "part_of_each_relaxation_energy_from_ions_beyond_the_cell_eV": 0.33, "states": [{"charge": 1, "net_spin_μB": 1, "structure_in_HSE06": "One Cu lies on a 6-fold site of Al, with 6 O at 1.87 to 1.98 Å.", "relaxation_is_a_rough_one_from_an_extended_curve_in": "HSE06, DD-r²SCAN, HISS and r²SCAN", "relaxation_energy_eV": {"HSE06": 0.74, "DD-r²SCAN": 0.7, "HISS": 0.83, "r²SCAN": 0.55}, "phonon_energy_meV": {"HSE06": 33, "DD-r²SCAN": 38, "HISS": 42, "r²SCAN": 32}, "Huang_Rhys_factor": {"HSE06": 17.0, "DD-r²SCAN": 14.0, "HISS": 16.0, "r²SCAN": 11.0}}, {"charge": 0, "net_spin_μB": 2, "structure_in_HSE06": "One Cu lies on a 6-fold site of Al, with 6 O at 1.95 Å.", "relaxation_energy_eV": {"HSE06": 0.91, "DD-r²SCAN": 0.91, "HISS": 1.06, "r²SCAN": 0.68}, "phonon_energy_meV": {"HSE06": 38, "DD-r²SCAN": 46, "HISS": 46, "r²SCAN": 41}, "Huang_Rhys_factor": {"HSE06": 19.0, "DD-r²SCAN": 17.0, "HISS": 20.0, "r²SCAN": 13.0}}], "electron_capture": {"reaction": "Cu_Al(+1) + e⁻ → Cu_Al(0)", "centre": "attractive", "energy_released_eV": {"HSE06": 5.29, "DD-r²SCAN": 5.88, "HISS": 5.82, "r²SCAN": 4.31}, "barrier_on_the_curves_eV": {"HSE06": "over 2.5", "DD-r²SCAN": "over 2.5", "HISS": "over 2.5", "r²SCAN": "over 2.5"}, "Marcus's_barrier_eV": {"HSE06": "over 2.5", "DD-r²SCAN": "over 2.5", "HISS": "over 2.5", "r²SCAN": "over 2.5"}, "emitted_light_eV": {"HSE06": 4.38, "DD-r²SCAN": 4.97, "HISS": 4.76, "r²SCAN": 3.63}, "its_width_at_0_K_eV": {"HSE06": 0.53, "DD-r²SCAN": 0.56, "HISS": 0.59, "r²SCAN": 0.49}, "doubts_on_the_cross_section": "In HSE06 the capture releases over three times its relaxation energy, where one vibration gives far too little, and other routes usually take over. An attractive centre often captures much faster through its hydrogen-like states.", "direct_multiphonon_cross_section_at_300_K_cm²": {"HSE06": "under 1e-24", "DD-r²SCAN": "under 1e-24", "HISS": "under 1e-24", "r²SCAN": "under 1e-24"}, "in_HSE06": {"coupling_eV_per_u½Å": 0.0091, "coupling_taken_at": "Cu_Al(+1)", "Sommerfeld_factor_at_300_K": 4.6}}, "hole_capture": {"reaction": "Cu_Al(0) + h⁺ → Cu_Al(+1)", "centre": "neutral", "energy_released_eV": {"HSE06": 0.18, "DD-r²SCAN": 0.36, "HISS": 0.34, "r²SCAN": 0.08}, "barrier_rests_on_an_extended_curve_in": "HSE06, DD-r²SCAN and r²SCAN", "barrier_on_the_curves_eV": {"DD-r²SCAN": 0.04, "HISS": 0.09}, "Marcus's_barrier_eV": {"HSE06": 0.13, "DD-r²SCAN": 0.06, "HISS": 0.1, "r²SCAN": 0.12}, "absorbed_light_that_frees_the_carrier_eV": {"HSE06": 1.09, "DD-r²SCAN": 1.28, "HISS": 1.4, "r²SCAN": 0.76}, "direct_multiphonon_cross_section_at_300_K_cm²": {"HSE06": 5.7e-17, "DD-r²SCAN": 6.2e-16, "HISS": 1.4e-16, "r²SCAN": 4.1e-17}, "its_range_among_the_hybrids_in_decades": 1.0, "in_HSE06": {"coupling_eV_per_u½Å": 0.017, "coupling_taken_at": "Cu_Al(+1)", "Sommerfeld_factor_at_300_K": 1.0, "coefficient_at_300_K_cm³_per_s": 4.1e-10, "cross_section_cm²": {"150 K": 2.3e-17, "450 K": 1.1e-16}, "its_activation_energy_near_300_K_eV": 0.04}}, "agreement_between_methods": {"the_level_lies": {"in the gap's lower half": "HSE06, DD-r²SCAN, HISS and r²SCAN"}, "the_lower_barrier_on_the_curves_is": {"the hole's": "HSE06, DD-r²SCAN, HISS and r²SCAN"}, "the_electron's_capture_is": {"inverted": "HSE06, DD-r²SCAN, HISS and r²SCAN"}, "the_hole's_capture_is": {"not inverted": "HSE06, DD-r²SCAN, HISS and r²SCAN"}, "range_of_λ_among_the_hybrids_as_percent_of_its_mean": 17}, "atoms_in_HSE06": {"orbital_that_takes_the_carrier": "By Löwdin's projections at x = 0.5 and one k-point, which can make like atoms differ, it has 17% on Cu1 (mostly d), 13% on O2 (mostly p), 13% on O1 (mostly p), 13% on O3 (mostly p) and 13% on O4 (mostly p), and 7% on the half of the atoms that is furthest from the defect.", "bonds_and_near_distances_that_change_most_Å_from_+1_to_0": ["Al4–O1 2.000 → 1.896", "Al2–O2 2.000 → 1.896", "Al3–O3 1.997 → 1.896", "Al1–O4 1.996 → 1.896", "O1–Cu1 1.870 → 1.951", "O2–Cu1 1.870 → 1.951"], "columns": "atom | place at x = 0, in Å from the defect's middle | move to x = 1, in Å | moments at x = 0 and 1, in μB | Bader charges likewise", "nearest_atoms": ["Cu1 | 0.00 0.00 0.00 | 0.00 0.00 0.00 | 0.56 1.11 | 1.54 1.54", "O1 | 1.17 -0.95 1.11 | 0.08 -0.05 0.01 | 0.01 0.12 | -1.29 -1.43", "O2 | -1.17 0.94 -1.11 | -0.08 0.05 -0.01 | 0.01 0.12 | -1.29 -1.43", "O3 | 0.23 1.53 1.04 | 0.01 0.05 0.07 | 0.01 0.12 | -1.29 -1.43", "O4 | -0.23 -1.53 -1.04 | -0.01 -0.05 -0.07 | 0.01 0.12 | -1.29 -1.43", "O5 | -1.53 -0.56 1.12 | 0.04 -0.03 -0.01 | 0.17 0.12 | -1.39 -1.43", "O6 | 1.53 0.56 -1.12 | -0.04 0.03 0.01 | 0.17 0.12 | -1.39 -1.42", "Al1 | 0.01 -3.14 -2.21 | -0.01 0.01 0.01 | 0.00 0.01 | 2.59 2.59", "Al2 | -2.72 1.56 -2.21 | 0.02 0.00 0.01 | 0.00 0.01 | 2.59 2.59", "Al3 | -0.01 3.14 2.21 | 0.01 -0.01 -0.01 | 0.00 0.01 | 2.59 2.59", "Al4 | 2.72 -1.56 2.21 | -0.02 0.00 -0.01 | 0.00 0.01 | 2.59 2.59"]}, "curves_in_HSE06": {"columns": "x | Q in u½Å | the cell's energy in eV above its own minimum, of Cu_Al(+1) | of Cu_Al(0). Brackets mark a point that the curve leaves out, as one charge's electrons are changing their state there or before it, and a dash one that wasn't obtained.", "points": ["-2.23 | -4.08 | 2.619 | 6.197", "-1.67 | -3.06 | 1.415 | 4.179", "-1.12 | -2.06 | 0.614 | 2.615", "-0.59 | -1.08 | 0.161 | 1.454", "0.00 | 0.00 | 0.000 | 0.578", "0.25 | 0.46 | 0.027 | 0.326", "0.50 | 0.92 | 0.097 | 0.145", "0.75 | 1.38 | (0.181) | 0.037", "1.00 | 1.84 | (0.191) | 0.000", "1.49 | 2.74 | (0.322) | 0.143", "2.00 | 3.67 | (0.768) | 0.607", "2.51 | 4.61 | (1.550) | 1.410", "3.03 | 5.56 | (2.731) | 2.604"]}, "host_crystal": {"primitive_cell_Å": ["-2.6844 1.5498 4.3704", "-2.6844 -1.5498 -4.3704", "0.0000 -3.0997 4.3704"], "supercell_matrix": [[-1, 1, -1], [-1, 1, 3], [3, 1, -1]], "nearest_image_Å": 13.1, "means_over_directions_in_r²SCAN": {"optical_permittivity": 4.42, "static_permittivity": 27.1, "mean_longitudinal_optical_phonon_meV": 78}, "masses_of_one_band_and_valley_in_HSE06": {"electron": {"density_of_states": 0.57, "harmonic_mean": 0.56}, "hole": {"density_of_states": 2.6, "harmonic_mean": 1.6}}}, "notes_on_the_results": {"notes_with_values_in_HSE06_unless_they_name_another_method": ["When the lowest Cu_Al(0) was given a hole, a carrier stayed spread over the cell as it relaxed."]}, "run_times": ["HSE06 relaxation and search for lower electronic states in our DFT code, 4 runs (160 atoms): 32 to 42 s each on one H100.", "HSE06 in our DFT code: both charges' relaxations, the points of both curves, and the searches for lower electronic states (160 atoms): 230 s on one H100.", "HSE06 relaxation of the perfect supercell, and band edges in the primitive cell, in our DFT code (160 atoms): 13 s on one H100.", "HSE06 electron–phonon couplings with the band edges in our DFT code (160 atoms): 106 s on one H100.", "DD-r²SCAN in our DFT code: both charges' relaxations, the points of both curves, and the searches for lower electronic states (160 atoms): 304 s on one H100.", "DD-r²SCAN relaxation of the perfect supercell, and band edges in the primitive cell, in our DFT code (160 atoms): 14 s on one H100.", "HISS in our DFT code: both charges' relaxations, the points of both curves, and the searches for lower electronic states (160 atoms): 315 s on one H100.", "HISS relaxation of the perfect supercell, and band edges in the primitive cell, in our DFT code (160 atoms): 25 s on one H100.", "r²SCAN in our DFT code: both charges' relaxations, the points of both curves, and the searches for lower electronic states (160 atoms): 1,632 s on 32 vCPUs (AMD EPYC 9755).", "r²SCAN relaxation of the perfect supercell, and band edges in the primitive cell, in our DFT code (160 atoms): 40 s on 32 vCPUs (Intel Xeon)."]}